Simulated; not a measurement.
{"formula": "Ni9PtGe2", "space_group": "P4/mmm", "property": "electric field gradients and quadrupole couplings", "method": {"name": "r²SCAN", "program": "our DFT code", "known_error": "These runs use our DFT code's usual PAW data, as the ground state did."}, "notes": ["The gradients are for atoms at rest. Vzz is the tensor's principal value of largest size. A coupling is the size of eQVzz/h, for the isotope's tabulated quadrupole moment Q (Stone, IAEA, INDC(NDS)-0833, 2021). A site's number counts its element's sites in the structure's order.", "Spin–orbit coupling is left out, which can move the gradients at and beside Pt. In our tests it moved some heavy elements' by next to nothing, and Bi's in Bi₂Se₃ by over half.", "We haven't compared a gradient at Pt with measurement, so the known error doesn't cover it.", "The gradients are those of the magnetic state, whose order, uneven filling of the orbitals or slight distortion can give a site a gradient or an asymmetry that the structure's symmetry forbids. Where it makes a site's atoms differ, the largest is given. An NQR line leaves out the hyperfine field of that order, which would split it.", "The remaining notes are on the crystal's structure and ground state.", "r²SCAN can give a metal moments that are too large, or that the real one lacks, and can choose the wrong order."], "caution": "Some of these results are doubtful; see the notes after them.", "structure": {"cell": {"a": 3.578, "c": 10.628}, "sites": [["Ni", "1a", 0, 0, 0], ["Ni", "2e", 0, 0.5, 0.5], ["Ni", "2g", 0, 0, 0.3368], ["Ni", "4i", 0, 0.5, 0.1724], ["Pt", "1c", 0.5, 0.5, 0], ["Ge", "2h", 0.5, 0.5, 0.3355]], "relaxed_in": "r²SCAN", "starting_structure": "a calculated one from the Alexandria database"}, "values": {"sites": {"Ni1": {"Vzz_1e21_V_per_m2": 1.97, "asymmetry": 0.0, "isotope": "61Ni", "quadrupole_coupling_size_MHz": 7.71, "highest_NQR_line_MHz": 3.85}, "Ni2": {"Vzz_1e21_V_per_m2": -4.53, "asymmetry": 0.41, "isotope": "61Ni", "quadrupole_coupling_size_MHz": 17.7, "highest_NQR_line_MHz": 9.11}, "Ni3": {"Vzz_1e21_V_per_m2": -3.78, "asymmetry": 0.0, "isotope": "61Ni", "quadrupole_coupling_size_MHz": 14.8, "highest_NQR_line_MHz": 7.4}, "Ni4": {"Vzz_1e21_V_per_m2": 1.05, "asymmetry": 0.85, "isotope": "61Ni", "quadrupole_coupling_size_MHz": 4.12, "highest_NQR_line_MHz": 2.3}, "Pt": {"Vzz_1e21_V_per_m2": 1.42, "asymmetry": 0.0, "Vzz_axis": "along c"}, "Ge": {"Vzz_1e21_V_per_m2": -0.5, "asymmetry": 0.0, "isotope": "73Ge", "quadrupole_coupling_size_MHz": 2.38, "highest_NQR_line_MHz": 0.397}}}, "ground_state": {"method": "r²SCAN", "program": "our DFT code", "energy_above_hull_meV_per_atom": 43, "magnetic_order": "ferromagnetic"}, "notes_on_the_results": {"notes": ["At Pt, a coarser mesh of k-points changes the gradient by 9%.", "By Löwdin's projections in our DFT code, Pt's d orbitals hold 9.05 electrons, and dxy + dx²−y² − (dxz + dyz)/2 − dz² is 0.00, with z along the axis of Vzz. These counts move charge from anions to cations, so they compare only between sites with like neighbours, and to about 0.03 electron. A positive imbalance makes Vzz more positive, but uneven p orbitals, which aren't counted, often outweigh it.", "The gradient at Pt is what is left of large parts that cancel.", "The gradient at Ni1, Ni2, Ni3 and Ni4 is less sure than the known error says. In our repeats of gradients over 0.3 × 10²¹ V/m² that passed our other checks, our DFT code's and VASP's sizes differed by over a quarter at 17 of 48 sites of Ni, against 4% of the sites of most other elements.", "At Ni1, Ni2, Ni3, Ni4 and Ge, a coarser mesh of k-points may change the gradient by up to a quarter, or by 0.04 × 10²¹ V/m² where it is small.", "Where the asymmetry is near 1, Vzz's sign and axis say little."]}, "run_times": {"this_property": ["Our DFT code, r²SCAN single point with electric field gradients (12 atoms, 1,296 k-points, spin-polarised): 2.0 min on 4 vCPUs (Intel Xeon).", "Our DFT code, r²SCAN single point with electric field gradients on a coarser k-mesh as a check (12 atoms, 726 k-points, spin-polarised): 3.3 min on 4 vCPUs (Intel Xeon).", "Our DFT code, r²SCAN single point (12 atoms, 784 k-points, spin-polarised): 27 s on 16 vCPUs (AMD EPYC).", "Together these used 29 vCPU-minutes."]}}